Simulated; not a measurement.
{"material": "NbH₂ on F-terminated diamond(110)", "family": "contacts to diamond", "design": {"semiconductor": "diamond", "face": "(110)", "contact": "NbH2", "termination": "F"}, "name": "NbH₂ on F-terminated diamond(110)", "semiconductor": "diamond", "semiconductor_face": "(110)", "contact": "NbH2", "contact_structure": "relaxed from COD 9009022", "contact_space_group": "Fm-3m", "spin": "none, so any magnetic order is left out", "terminating_element": "F", "segregated_element": null, "method": "Periodic cells of alternating semiconductor and contact, each with two interfaces and its own orientation of the contact, which takes the strain. The learned potential PET-MAD chose each cell's endings and arrangement. Our DFT code then relaxed all but the semiconductor's middle in r²SCAN (PAW, 480 eV). A barrier joins r²SCAN's Fermi level to the bulk's HSE06 band edges through the electrostatic potential in that middle, with spin–orbit coupling in the valence edge. It and the interface energy are means of the cell's two interfaces. The interface energy is against the bulk semiconductor and the strained contact, whose strain energy is the learned potential's, at the chemical potentials given, which are in the middle of any range that is left free, and against the pure element for any added atoms. That with no reservoir has each cell at the potentials that favour it least, of those that the two crystals allow. A relaxation has settled once its forces are under 0.12 eV/Å and the next step promises under 0.03 eV, or once they are under 0.35 eV/Å and two steps have gained under 0.03 eV.", "check_against_measurements": {"summary": "This method failed its comparison with measurements on such contacts. Against published hole barriers of 38 contacts on bare or terminated diamond, it was 0.62 eV off (root mean square), and 0.31 eV too high on average. The difference between two contacts or terminations was 0.66 eV off, which ties with the 0.67 eV of predicting none. Compounds and interface energies are unchecked. That comparison came before terminated faces were made to keep their order, and a rerun of most of those cases was no better. The calculated gap is 5.30 eV, against a measured 5.47 (as quoted by Baumann and Nemanich, Journal of Applied Physics 83, 2072, 1998). So these values are this method's, and aren't known to be a real contact's.", "properties": {}}, "notes": ["the interface energy includes the added atoms' binding, against their own gas or crystal, so it can be negative", "every interface is clean and at 0 K; the search lets the outer 3 to 4 Å of each crystal mix, which for a reactive metal can take up most or all of the contact, as that may be only 11 Å thick", "the search is short and can miss the lowest arrangement, and the barriers have no image lowering or band bending", "the k-mesh is shifted to leave out the zone's centre, so states at a band's very edge aren't sampled; a negative barrier means that the Fermi level lies in the band, and its size is rough", "VASP supplied the band edges' small steps from the k-mesh to the true extrema, and the spin–orbit shift", "each face has one terminating atom for each of its outer atoms, and the search favoured arrangements that keep that layer on it under the contact"], "caution": "Some of these results are doubtful; see the notes after them.", "electron_barrier_eV": 0.89, "hole_barrier_eV": 4.41, "hse06_band_gap_eV": 5.3, "interface_energy_J_per_m2": -3.01, "interface_energy_with_no_reservoir_J_per_m2": -2.74, "values_are": "means over the cells", "cells_without_a_result": 0, "barrier_standard_error_eV": 0.67, "barrier_standard_error_is": "from these cells' scatter", "chemical_potentials_against_the_elements_eV": {"C": 0.0, "Nb": -0.41, "H": -0.2}, "cells": [{"contact_face": "(100)", "contact_strains_percent": [5.1, -0.9], "area_angstrom2": 53.8, "formula": "C192H70F24Nb30", "electron_barrier_eV": 1.56, "hole_barrier_eV": 3.74, "interface_energy_J_per_m2": -3.29, "k_mesh": [4, 4, 1], "largest_force_eV_per_angstrom": 0.213, "relaxation_settled": true, "thickest_mixed_layer_angstrom": 0.0, "contact_atoms": 100, "contact_atoms_over_3.6_angstrom_from_the_semiconductors": 100, "structure_from_the_learned_potential": {"lattice_angstrom": [[0.0, 7.121, 0.0], [-7.553, 0.0, 0.0], [-0.06, -3.415, 38.491]], "species": ["Nb", "Nb", "Nb", "Nb", "Nb", "H", "H", "H", "H", "H", "H", "H", "H", "H", "H", "Nb", "Nb", "Nb", "Nb", "Nb", "H", "H", "H", "H", "H", "H", "H", "H", "H", "H", "F", "F", "F", "F", "F", "F", "F", "F", "F", "F", "F", "F", "C", "C", "C", "C", "C", "C", "C", "C", "C", "C", "C", "C", "C", "C", "C", "C", "C", "C", "C", "C", "C", "C", "C", "C", "C", "C", "C", "C", "C", "C", "C", "C", "C", "C", "C", "C", "C", "C", "C", "C", "C", "C", "C", "C", "C", "C", "C", "C", "C", "C", "C", "C", "C", "C", "C", "C", "C", "C", "C", "C", "C", "C", "C", "C", "C", "C", "C", "C", "C", "C", "C", "C", "C", "C", "C", "C", "C", "C", "C", "C", "C", "C", "C", "C", "C", "C", "C", "C", "C", "C", "C", "C", "C", "C", "C", "C", "C", "C", "C", "C", "C", "C", "C", "C", "C", "C", "C", "C", "C", "C", "C", "C", "C", "C", "C", "C", "C", "C", "C", "C", "C", "C", "C", "C", "C", "C", "C", "C", "C", "C", "C", "C", "C", "C", "C", "C", "C", "C", "C", "C", "C", "C", "C", "C", "C", "C", "C", "C", "C", "C", "C", "C", "C", "C", "C", "C", "C", "C", "C", "C", "C", "C", "C", "C", "C", "C", "C", "C", "C", "C", "C", "C", "C", "C", "C", "C", "C", "C", "C", "C", "C", "C", "C", "C", "C", "C", "C", "C", "C", "C", "C", "C", "F", "F", "F", "F", "F", "F", "F", "F", "F", "F", "F", "F", "H", "H", "H", "H", "H", "H", "H", "H", "H", "H", "Nb", "Nb", "Nb", "Nb", "Nb", "H", "H", "H", "H", "H", "H", "H", "H", "H", "H", "Nb", "Nb", "Nb", "Nb", "Nb", "H", "H", "H", "H", "H", "H", "H", "H", "H", "H", "Nb", "Nb", "Nb", "Nb", "Nb", "H", "H", "H", "H", "H", "H", "H", "H", "H", "H", "Nb", "Nb", "Nb", "Nb", "Nb", "H", "H", "H", "H", "H", "H", "H", "H", "H", "H"], "cartesian_positions_angstrom": [[-7.124, 1.528, -15.946], [-4.096, 2.96, -15.944], [-5.609, 5.804, -15.945], [-2.587, 0.107, -15.942], [-1.081, 4.381, -15.943], [-5.61, 2.247, -14.972], [-4.1, 6.52, -14.965], [-7.12, 5.094, -14.967], [-1.076, 0.821, -14.961], [-2.592, 3.675, -14.958], [-3.347, 1.53, -14.915], [-0.325, 2.952, -14.917], [-6.372, 0.103, -14.911], [-4.85, 4.381, -14.908], [-1.837, 5.801, -14.908], [-4.864, 0.826, -13.802], [-6.371, 3.668, -13.804], [-1.84, 2.247, -13.794], [-0.33, 6.511, -13.785], [-3.35, 5.106, -13.78], [-3.346, 1.534, -12.886], [-0.323, 2.951, -12.887], [-6.363, 0.099, -12.87], [-4.861, 4.383, -12.871], [-1.833, 5.804, -12.852], [-1.086, 0.811, -12.81], [-2.614, 3.667, -12.81], [-5.631, 2.238, -12.808], [-4.111, 6.528, -12.798], [-7.146, 5.074, -12.802], [-3.771, 4.866, -10.653], [-7.565, 6.697, -10.652], [-2.505, 6.722, -10.63], [-2.526, 3.147, -10.619], [-3.77, 1.285, -10.621], [-1.258, 4.855, -10.637], [-5.04, 6.717, -10.629], [-6.3, 1.299, -10.627], [-6.274, 4.849, -10.627], [0.007, 3.158, -10.626], [-1.255, 1.3, -10.624], [-5.02, 3.162, -10.63], [-3.77, 5.368, -9.392], [-2.512, 6.204, -9.386], [-7.549, 6.201, -9.392], [-1.254, 5.365, -9.385], [-2.517, 2.639, -9.371], [-5.032, 6.202, -9.385], [-6.289, 5.367, -9.382], [-3.777, 1.801, -9.374], [-0.0, 2.649, -9.378], [-1.256, 1.809, -9.376], [-6.296, 1.81, -9.379], [-5.034, 2.645, -9.383], [-2.514, 3.573, -8.179], [-3.77, 4.433, -8.188], [-1.256, 4.436, -8.178], [-2.514, 0.01, -8.18], [-5.035, 0.013, -8.185], [-3.772, 0.872, -8.178], [-1.257, 0.872, -8.183], [0.003, 0.012, -8.189], [0.003, 3.574, -8.181], [-6.297, 4.437, -8.182], [-5.036, 3.579, -8.181], [-6.298, 0.878, -8.185], [-3.77, 5.344, -6.928], [-1.256, 5.344, -6.925], [-2.516, 2.668, -6.923], [-1.256, 1.782, -6.927], [-0.001, 6.23, -6.93], [-5.034, 6.227, -6.926], [-2.512, 6.226, -6.925], [-3.775, 1.78, -6.923], [0.002, 2.672, -6.925], [-6.294, 1.778, -6.926], [-5.033, 2.666, -6.925], [-6.297, 5.341, -6.926], [-2.516, 3.56, -5.67], [-1.26, 4.45, -5.671], [-3.776, 0.888, -5.67], [-5.037, 3.561, -5.67], [-6.294, 0.889, -5.669], [-5.035, -0.001, -5.665], [-7.551, -0.001, -5.672], [-3.774, 4.45, -5.67], [-2.516, -0.0, -5.671], [-0.001, 3.561, -5.669], [-1.255, 0.889, -5.67], [-6.295, 4.452, -5.665], [-5.034, 2.667, -4.408], [-3.775, 1.778, -4.407], [-2.516, 2.668, -4.411], [-1.258, 5.344, -4.41], [-1.256, 1.781, -4.41], [-5.035, 6.228, -4.405], [-3.777, 5.343, -4.41], [-6.292, 1.779, -4.41], [-7.554, 6.231, -4.411], [0.002, 2.671, -4.408], [-2.517, 6.23, -4.412], [-6.294, 5.345, -4.407], [0.0, 0.0, -3.147], [-1.259, 4.451, -3.147], [0.0, 3.561, -3.147], [-1.259, 0.89, -3.147], [-5.036, 0.0, -3.147], [-6.294, 4.451, -3.147], [-5.036, 3.561, -3.147], [-6.294, 0.89, -3.147], [-2.518, 0.0, -3.147], [-3.777, 4.451, -3.147], [-2.518, 3.561, -3.147], [-3.777, 0.89, -3.147], [-6.294, 1.78, -1.888], [0.0, 6.231, -1.888], [-6.294, 5.341, -1.888], [0.0, 2.67, -1.888], [-3.777, 1.78, -1.888], [-5.036, 6.231, -1.888], [-3.777, 5.341, -1.888], [-5.036, 2.67, -1.888], [-1.259, 1.78, -1.888], [-2.518, 6.231, -1.888], [-1.259, 5.341, -1.888], [-2.518, 2.67, -1.888], [-5.036, 3.561, -0.629], [-6.294, 0.89, -0.629], [-5.036, 0.0, -0.629], [-6.294, 4.451, -0.629], [-2.518, 3.561, -0.629], [-3.777, 0.89, -0.629], [-2.518, 0.0, -0.629], [-3.777, 4.451, -0.629], [0.0, 3.561, -0.629], [-1.259, 0.89, -0.629], [0.0, 0.0, -0.629], [-1.259, 4.451, -0.629], [-3.777, 5.341, 0.629], [-5.036, 2.67, 0.629], [-3.777, 1.78, 0.629], [-5.036, 6.231, 0.629], [-1.259, 5.341, 0.629], [-2.518, 2.67, 0.629], [-1.259, 1.78, 0.629], [-2.518, 6.231, 0.629], [-6.294, 5.341, 0.629], [-7.553, 2.67, 0.629], [-6.294, 1.78, 0.629], [-7.553, 6.231, 0.629], [-2.518, 0.0, 1.888], [-3.777, 4.451, 1.888], [-2.518, 3.561, 1.888], [-3.777, 0.89, 1.888], [0.0, 0.0, 1.888], [-1.259, 4.451, 1.888], [0.0, 3.561, 1.888], [-1.259, 0.89, 1.888], [-5.036, 0.0, 1.888], [-6.294, 4.451, 1.888], [-5.036, 3.561, 1.888], [-6.294, 0.89, 1.888], [-1.259, 1.78, 3.147], [-2.518, 6.231, 3.147], [-1.259, 5.341, 3.147], [-2.518, 2.67, 3.147], [-6.294, 1.78, 3.147], [-7.553, 6.231, 3.147], [-6.294, 5.341, 3.147], [-7.553, 2.67, 3.147], [-3.777, 1.78, 3.147], [-5.036, 6.231, 3.147], [-3.777, 5.341, 3.147], [-5.036, 2.67, 3.147], [-2.52, 3.563, 4.402], [-7.549, 3.569, 4.409], [-5.034, 0.004, 4.405], [-6.29, 4.45, 4.404], [-5.033, 3.566, 4.404], [-7.546, 0.002, 4.41], [-3.773, 0.887, 4.409], [-2.513, -0.004, 4.406], [-3.774, 4.448, 4.411], [-1.262, 4.452, 4.409], [-1.257, 0.887, 4.41], [-6.289, 0.892, 4.402], [-2.516, 6.23, 5.669], [-5.029, 2.672, 5.666], [-7.55, 2.672, 5.669], [-6.288, 1.782, 5.663], [-1.252, 5.345, 5.671], [-6.29, 5.342, 5.666], [-3.774, 5.344, 5.666], [-2.512, 2.674, 5.668], [-5.031, 6.232, 5.664], [-1.256, 1.784, 5.672], [-7.549, 6.233, 5.671], [-3.768, 1.782, 5.669], [-2.513, 0.004, 6.925], [-3.774, 4.452, 6.924], [-7.55, 3.561, 6.929], [-3.772, 0.891, 6.93], [-1.254, 4.452, 6.928], [-6.29, 4.45, 6.925], [-5.031, 3.563, 6.927], [-5.035, 0.002, 6.924], [-2.511, 3.563, 6.926], [-1.256, 0.893, 6.927], [-6.294, 0.894, 6.926], [-7.549, 0.005, 6.93], [-1.253, 5.356, 8.187], [-6.293, 5.358, 8.185], [-5.033, 2.659, 8.179], [-3.771, 5.356, 8.182], [-2.51, 6.224, 8.182], [-2.512, 2.657, 8.187], [-5.031, 6.219, 8.19], [-7.549, 6.226, 8.184], [-6.285, 1.796, 8.18], [-7.544, 2.656, 8.183], [-3.774, 1.797, 8.188], [-1.252, 1.797, 8.188], [-3.769, 4.417, 9.378], [-2.509, 3.592, 9.384], [0.004, 3.593, 9.376], [-1.251, 4.424, 9.382], [-5.03, 3.593, 9.372], [-2.518, 0.03, 9.382], [-7.549, 0.034, 9.382], [-6.289, 4.424, 9.381], [-6.292, 0.865, 9.378], [-3.77, 0.867, 9.386], [-5.03, 0.038, 9.382], [-1.256, 0.864, 9.391], [0.001, 3.084, 10.629], [-2.513, 6.634, 10.635], [-3.776, 4.938, 10.627], [-2.512, 3.07, 10.634], [0.012, 6.645, 10.634], [-6.29, 1.368, 10.634], [-3.767, 1.37, 10.645], [-5.026, 3.072, 10.622], [-5.02, 6.651, 10.638], [-1.251, 4.943, 10.628], [-6.292, 4.933, 10.63], [-1.261, 1.368, 10.659], [-4.92, 0.934, 12.784], [-1.872, 2.357, 12.785], [-3.375, 5.222, 12.789], [-6.409, 3.773, 12.794], [-0.383, 6.609, 12.794], [-4.135, 3.062, 12.858], [-2.635, 0.249, 12.856], [-7.153, 1.643, 12.854], [-5.642, 5.908, 12.862], [-1.096, 4.472, 12.872], [-2.628, 3.785, 13.766], [-1.117, 0.932, 13.765], [-4.141, 6.642, 13.775], [-7.155, 5.201, 13.789], [-5.651, 2.359, 13.79], [-2.63, 0.228, 14.898], [-4.139, 3.08, 14.901], [-1.128, 4.498, 14.9], [-5.647, 5.927, 14.904], [-7.168, 1.647, 14.903], [-3.385, 5.209, 14.945], [-1.876, 2.36, 14.943], [-0.364, 6.633, 14.952], [-4.898, 0.933, 14.958], [-6.403, 3.784, 14.963], [-1.881, 5.925, 15.921], [-3.388, 1.653, 15.922], [-0.373, 3.075, 15.924], [-4.895, 4.504, 15.928], [-6.413, 0.227, 15.93], [-0.376, 6.645, 17.044], [-6.415, 3.799, 17.041], [-4.902, 0.951, 17.042], [-3.39, 5.225, 17.044], [-1.884, 2.374, 17.044], [-4.143, 3.076, 17.091], [-2.634, 0.23, 17.09], [-1.124, 4.503, 17.089], [-7.166, 1.655, 17.092], [-5.654, 5.926, 17.093], [-2.64, 3.801, 18.169], [-1.129, 0.952, 18.169], [-7.171, 5.224, 18.168], [-5.661, 2.377, 18.168], [-4.15, 6.65, 18.168], [-1.131, 4.518, 19.211], [-7.173, 1.67, 19.212], [-5.663, 5.943, 19.212], [-4.153, 3.095, 19.212], [-2.642, 0.246, 19.212], [-4.907, 0.952, 19.269], [-3.396, 5.224, 19.269], [-1.885, 2.375, 19.268], [-0.374, 6.647, 19.269], [-6.416, 3.799, 19.269], [-3.401, 1.671, 20.304], [-1.89, 5.943, 20.305], [-0.379, 3.094, 20.304], [-6.422, 0.246, 20.306], [-4.912, 4.519, 20.306], [-1.893, 2.388, 21.387], [-0.382, 6.662, 21.389], [-6.424, 3.811, 21.387], [-4.914, 0.965, 21.388], [-3.403, 5.236, 21.39], [-5.664, 5.944, 21.438], [-4.152, 3.096, 21.436], [-2.642, 0.247, 21.435], [-1.135, 4.518, 21.434], [-7.177, 1.67, 21.436]]}, "structure_relaxed_in_r2scan": {"lattice_angstrom": [[0.0, 7.121, 0.0], [-7.553, 0.0, 0.0], [-0.044, -3.426, 39.761]], "species": ["Nb", "Nb", "Nb", "Nb", "Nb", "H", "H", "H", "H", "H", "H", "H", "H", "H", "H", "Nb", "Nb", "Nb", "Nb", "Nb", "H", "H", "H", "H", "H", "H", "H", "H", "H", "H", "F", "F", "F", "F", "F", "F", "F", "F", "F", "F", "F", "F", "C", "C", "C", "C", "C", "C", "C", "C", "C", "C", "C", "C", "C", "C", "C", "C", "C", "C", "C", "C", "C", "C", "C", "C", "C", "C", "C", "C", "C", "C", "C", "C", "C", "C", "C", "C", "C", "C", "C", "C", "C", "C", "C", "C", "C", "C", "C", "C", "C", "C", "C", "C", "C", "C", "C", "C", "C", "C", "C", "C", "C", "C", "C", "C", "C", "C", "C", "C", "C", "C", "C", "C", "C", "C", "C", "C", "C", "C", "C", "C", "C", "C", "C", "C", "C", "C", "C", "C", "C", "C", "C", "C", "C", "C", "C", "C", "C", "C", "C", "C", "C", "C", "C", "C", "C", "C", "C", "C", "C", "C", "C", "C", "C", "C", "C", "C", "C", "C", "C", "C", "C", "C", "C", "C", "C", "C", "C", "C", "C", "C", "C", "C", "C", "C", "C", "C", "C", "C", "C", "C", "C", "C", "C", "C", "C", "C", "C", "C", "C", "C", "C", "C", "C", "C", "C", "C", "C", "C", "C", "C", "C", "C", "C", "C", "C", "C", "C", "C", "C", "C", "C", "C", "C", "C", "C", "C", "C", "C", "C", "C", "C", "C", "C", "C", "C", "C", "C", "C", "C", "C", "C", "C", "F", "F", "F", "F", "F", "F", "F", "F", "F", "F", "F", "F", "H", "H", "H", "H", "H", "H", "H", "H", "H", "H", "Nb", "Nb", "Nb", "Nb", "Nb", "H", "H", "H", "H", "H", "H", "H", "H", "H", "H", "Nb", "Nb", "Nb", "Nb", "Nb", "H", "H", "H", "H", "H", "H", "H", "H", "H", "H", "Nb", "Nb", "Nb", "Nb", "Nb", "H", "H", "H", "H", "H", "H", "H", "H", "H", "H", "Nb", "Nb", "Nb", "Nb", "Nb", "H", "H", "H", "H", "H", "H", "H", "H", "H", "H"], "cartesian_positions_angstrom": [[-7.125, 1.533, -16.602], [-4.103, 2.961, -16.602], [-5.613, 5.808, -16.6], [-2.593, 0.109, -16.6], [-1.082, 4.385, -16.601], [-5.614, 2.247, -15.567], [-4.104, 6.519, -15.563], [-7.124, 5.097, -15.563], [-1.081, 0.82, -15.564], [-2.596, 3.675, -15.565], [-3.352, 1.534, -15.55], [-0.324, 2.961, -15.55], [-6.374, 0.109, -15.546], [-4.854, 4.386, -15.546], [-1.837, 5.808, -15.545], [-4.862, 0.823, -14.454], [-6.367, 3.672, -14.455], [-1.837, 2.248, -14.458], [-0.328, 6.518, -14.446], [-3.346, 5.1, -14.446], [-3.35, 1.539, -13.522], [-0.326, 2.957, -13.524], [-6.37, 0.109, -13.51], [-4.858, 4.385, -13.512], [-1.838, 5.81, -13.504], [-1.085, 0.826, -13.386], [-2.588, 3.672, -13.386], [-5.614, 2.247, -13.384], [-4.103, 6.525, -13.377], [-7.126, 5.091, -13.38], [-3.78, 4.856, -10.626], [-7.552, 6.701, -10.63], [-2.511, 6.703, -10.632], [-2.517, 3.141, -10.626], [-3.776, 1.292, -10.624], [-1.265, 4.857, -10.623], [-5.032, 6.706, -10.629], [-6.297, 1.297, -10.623], [-6.295, 4.853, -10.621], [0.002, 3.139, -10.628], [-1.258, 1.302, -10.618], [-5.034, 3.14, -10.634], [-3.776, 5.369, -9.385], [-2.517, 6.204, -9.386], [-7.554, 6.199, -9.384], [-1.261, 5.367, -9.383], [-2.52, 2.64, -9.381], [-5.035, 6.204, -9.384], [-6.293, 5.367, -9.381], [-3.778, 1.804, -9.384], [0.003, 2.641, -9.381], [-1.258, 1.81, -9.376], [-6.293, 1.806, -9.382], [-5.035, 2.641, -9.388], [-2.518, 3.573, -8.184], [-3.774, 4.44, -8.186], [-1.258, 4.436, -8.182], [-2.522, 0.014, -8.184], [-5.039, 0.012, -8.184], [-3.781, 0.878, -8.183], [-1.262, 0.878, -8.181], [-0.004, 0.012, -8.185], [0.004, 3.575, -8.183], [-6.289, 4.438, -8.182], [-5.03, 3.572, -8.187], [-6.299, 0.876, -8.183], [-3.776, 5.34, -6.925], [-1.26, 5.342, -6.925], [-2.518, 2.67, -6.924], [-1.26, 1.78, -6.923], [0.001, 6.229, -6.925], [-5.034, 6.23, -6.926], [-2.519, 6.231, -6.926], [-3.777, 1.78, -6.924], [-0.001, 2.668, -6.925], [-6.294, 1.781, -6.926], [-5.036, 2.67, -6.927], [-6.293, 5.34, -6.924], [-2.516, 3.561, -5.665], [-1.257, 4.451, -5.666], [-3.778, 0.889, -5.666], [-5.034, 3.559, -5.666], [-6.296, 0.892, -5.667], [-5.038, 0.0, -5.667], [-7.555, 0.001, -5.667], [-3.776, 4.45, -5.666], [-2.52, -0.002, -5.664], [0.001, 3.561, -5.667], [-1.261, 0.889, -5.665], [-6.292, 4.45, -5.665], [-5.036, 2.67, -4.406], [-3.777, 1.78, -4.407], [-2.517, 2.67, -4.406], [-1.258, 5.342, -4.406], [-1.258, 1.781, -4.406], [-5.036, 6.231, -4.407], [-3.778, 5.34, -4.407], [-6.294, 1.78, -4.407], [-7.553, 6.232, -4.408], [0.001, 2.671, -4.407], [-2.518, 6.229, -4.405], [-6.295, 5.342, -4.407], [0.0, 0.0, -3.147], [-1.259, 4.451, -3.147], [0.0, 3.561, -3.147], [-1.259, 0.89, -3.147], [-5.036, 0.0, -3.147], [-6.294, 4.451, -3.147], [-5.036, 3.561, -3.147], [-6.294, 0.89, -3.147], [-2.518, 0.0, -3.147], [-3.777, 4.451, -3.147], [-2.518, 3.561, -3.147], [-3.777, 0.89, -3.147], [-6.294, 1.78, -1.888], [0.0, 6.231, -1.888], [-6.294, 5.341, -1.888], [0.0, 2.67, -1.888], [-3.777, 1.78, -1.888], [-5.036, 6.231, -1.888], [-3.777, 5.341, -1.888], [-5.036, 2.67, -1.888], [-1.259, 1.78, -1.888], [-2.518, 6.231, -1.888], [-1.259, 5.341, -1.888], [-2.518, 2.67, -1.888], [-5.036, 3.561, -0.629], [-6.294, 0.89, -0.629], [-5.036, 0.0, -0.629], [-6.294, 4.451, -0.629], [-2.518, 3.561, -0.629], [-3.777, 0.89, -0.629], [-2.518, 0.0, -0.629], [-3.777, 4.451, -0.629], [0.0, 3.561, -0.629], [-1.259, 0.89, -0.629], [0.0, 0.0, -0.629], [-1.259, 4.451, -0.629], [-3.777, 5.341, 0.629], [-5.036, 2.67, 0.629], [-3.777, 1.78, 0.629], [-5.036, 6.231, 0.629], [-1.259, 5.341, 0.629], [-2.518, 2.67, 0.629], [-1.259, 1.78, 0.629], [-2.518, 6.231, 0.629], [-6.294, 5.341, 0.629], [-7.553, 2.67, 0.629], [-6.294, 1.78, 0.629], [-7.553, 6.231, 0.629], [-2.518, 0.0, 1.888], [-3.777, 4.451, 1.888], [-2.518, 3.561, 1.888], [-3.777, 0.89, 1.888], [0.0, 0.0, 1.888], [-1.259, 4.451, 1.888], [0.0, 3.561, 1.888], [-1.259, 0.89, 1.888], [-5.036, 0.0, 1.888], [-6.294, 4.451, 1.888], [-5.036, 3.561, 1.888], [-6.294, 0.89, 1.888], [-1.259, 1.78, 3.147], [-2.518, 6.231, 3.147], [-1.259, 5.341, 3.147], [-2.518, 2.67, 3.147], [-6.294, 1.78, 3.147], [-7.553, 6.231, 3.147], [-6.294, 5.341, 3.147], [-7.553, 2.67, 3.147], [-3.777, 1.78, 3.147], [-5.036, 6.231, 3.147], [-3.777, 5.341, 3.147], [-5.036, 2.67, 3.147], [-2.519, 3.561, 4.406], [-7.554, 3.56, 4.406], [-5.034, 0.0, 4.406], [-6.297, 4.451, 4.406], [-5.037, 3.563, 4.404], [-7.552, -0.001, 4.407], [-3.776, 0.89, 4.406], [-2.517, -0.0, 4.407], [-3.778, 4.451, 4.406], [-1.26, 4.45, 4.405], [-1.258, 0.889, 4.405], [-6.294, 0.889, 4.406], [-2.516, 6.23, 5.666], [-5.037, 2.671, 5.663], [-7.556, 2.67, 5.665], [-6.296, 1.78, 5.664], [-1.258, 5.339, 5.664], [-6.293, 5.342, 5.665], [-3.775, 5.34, 5.665], [-2.518, 2.671, 5.665], [-5.034, 6.231, 5.665], [-1.26, 1.778, 5.665], [-7.553, 6.23, 5.665], [-3.778, 1.781, 5.665], [-2.52, 0.0, 6.924], [-3.774, 4.45, 6.922], [-7.554, 3.559, 6.924], [-3.777, 0.891, 6.924], [-1.259, 4.45, 6.924], [-6.296, 4.449, 6.922], [-5.035, 3.562, 6.921], [-5.036, 0.002, 6.922], [-2.516, 3.559, 6.925], [-1.26, 0.888, 6.924], [-6.295, 0.89, 6.923], [-7.554, -0.0, 6.923], [-1.258, 5.355, 8.181], [-6.293, 5.35, 8.181], [-5.034, 2.659, 8.179], [-3.775, 5.35, 8.182], [-2.518, 6.218, 8.183], [-2.517, 2.658, 8.184], [-5.034, 6.215, 8.178], [-7.551, 6.217, 8.181], [-6.294, 1.796, 8.18], [-7.555, 2.658, 8.184], [-3.776, 1.794, 8.182], [-1.259, 1.793, 8.181], [-3.777, 4.423, 9.381], [-2.518, 3.59, 9.381], [-0.003, 3.59, 9.382], [-1.26, 4.427, 9.381], [-5.036, 3.587, 9.38], [-2.516, 0.027, 9.383], [-7.555, 0.026, 9.38], [-6.295, 4.422, 9.38], [-6.295, 0.86, 9.375], [-3.776, 0.859, 9.378], [-5.036, 0.025, 9.377], [-1.258, 0.865, 9.38], [-0.006, 3.088, 10.626], [-2.518, 6.641, 10.626], [-3.777, 4.934, 10.621], [-2.523, 3.084, 10.624], [-0.004, 6.636, 10.621], [-6.296, 1.372, 10.615], [-3.773, 1.369, 10.618], [-5.041, 3.083, 10.623], [-5.039, 6.643, 10.622], [-1.253, 4.931, 10.625], [-6.288, 4.929, 10.622], [-1.257, 1.383, 10.619], [-4.903, 0.958, 13.264], [-1.874, 2.38, 13.278], [-3.383, 5.23, 13.273], [-6.411, 3.798, 13.273], [-0.368, 6.638, 13.277], [-4.145, 3.09, 13.399], [-2.635, 0.248, 13.389], [-7.165, 1.663, 13.392], [-5.655, 5.933, 13.397], [-1.119, 4.507, 13.404], [-2.633, 3.802, 14.336], [-1.122, 0.949, 14.327], [-4.144, 6.655, 14.325], [-7.162, 5.219, 14.34], [-5.656, 2.376, 14.334], [-2.633, 0.24, 15.42], [-4.145, 3.089, 15.426], [-1.125, 4.513, 15.427], [-5.649, 5.94, 15.425], [-7.17, 1.664, 15.424], [-3.392, 5.23, 15.441], [-1.876, 2.375, 15.442], [-0.367, 6.651, 15.443], [-4.899, 0.951, 15.442], [-6.407, 3.799, 15.449], [-1.879, 5.939, 16.473], [-3.388, 1.664, 16.472], [-0.369, 3.09, 16.476], [-4.897, 4.515, 16.477], [-6.41, 0.241, 16.475], [-0.368, 6.651, 17.596], [-6.41, 3.802, 17.596], [-4.9, 0.955, 17.594], [-3.388, 5.228, 17.596], [-1.88, 2.378, 17.596], [-4.145, 3.088, 17.626], [-2.634, 0.242, 17.626], [-1.124, 4.516, 17.627], [-7.164, 1.666, 17.626], [-5.655, 5.939, 17.627], [-2.635, 3.802, 18.73], [-1.122, 0.956, 18.73], [-7.165, 5.228, 18.729], [-5.655, 2.378, 18.73], [-4.145, 6.652, 18.729], [-1.124, 4.515, 19.793], [-7.165, 1.667, 19.794], [-5.655, 5.94, 19.793], [-4.145, 3.091, 19.794], [-2.633, 0.242, 19.793], [-4.9, 0.954, 19.848], [-3.39, 5.227, 19.848], [-1.88, 2.379, 19.847], [-0.368, 6.652, 19.848], [-6.412, 3.802, 19.848], [-3.39, 1.666, 20.914], [-1.879, 5.94, 20.914], [-0.369, 3.09, 20.914], [-6.41, 0.243, 20.915], [-4.902, 4.515, 20.914], [-1.881, 2.381, 22.012], [-0.368, 6.655, 22.012], [-6.413, 3.803, 22.012], [-4.901, 0.958, 22.012], [-3.392, 5.228, 22.012], [-5.656, 5.94, 22.045], [-4.146, 3.091, 22.044], [-2.634, 0.244, 22.044], [-1.125, 4.514, 22.044], [-7.166, 1.667, 22.046]]}}, {"contact_face": "(110)", "contact_strains_percent": [-4.1, -4.1], "area_angstrom2": 26.9, "formula": "C84H32F12Nb14", "electron_barrier_eV": 0.22, "hole_barrier_eV": 5.08, "interface_energy_J_per_m2": -2.73, "k_mesh": [6, 4, 1], "largest_force_eV_per_angstrom": 0.396, "relaxation_settled": false, "thickest_mixed_layer_angstrom": 0.0, "contact_atoms": 46, "contact_atoms_over_3.6_angstrom_from_the_semiconductors": 46, "structure_from_the_learned_potential": {"lattice_angstrom": [[2.518, 3.561, 0.0], [-5.035, 3.561, 0.0], [0.898, -2.389, 34.523]], "species": ["H", "H", "H", "H", "Nb", "Nb", "Nb", "H", "H", "H", "H", "F", "F", "F", "F", "F", "F", "C", "C", "C", "C", "C", "C", "C", "C", "C", "C", "C", "C", "C", "C", "C", "C", "C", "C", "C", "C", "C", "C", "C", "C", "C", "C", "C", "C", "C", "C", "C", "C", "C", "C", "C", "C", "C", "C", "C", "C", "C", "C", "C", "C", "C", "C", "C", "C", "C", "C", "C", "C", "C", "C", "C", "C", "C", "C", "C", "C", "C", "C", "C", "C", "C", "C", "C", "C", "C", "C", "C", "C", "C", "C", "C", "C", "C", "C", "C", "C", "C", "C", "C", "C", "F", "F", "F", "F", "F", "F", "H", "H", "H", "H", "Nb", "Nb", "Nb", "H", "H", "H", "H", "Nb", "Nb", "H", "H", "H", "H", "Nb", "Nb", "H", "H", "H", "H", "Nb", "Nb", "H", "H", "H", "H", "Nb", "Nb", "H", "H", "H", "H"], "cartesian_positions_angstrom": [[-3.651, 4.932, -11.882], [-2.475, 6.593, -11.874], [-1.133, 3.158, -11.758], [0.041, 4.815, -11.757], [-3.053, 3.089, -11.781], [-0.553, 1.323, -11.76], [-3.116, 5.79, -10.285], [-1.175, 5.793, -10.242], [-0.016, 2.216, -10.207], [1.303, 4.061, -10.208], [-2.468, 3.967, -10.224], [-2.492, 6.702, -8.177], [-3.792, 4.883, -8.172], [-0.022, 3.163, -8.101], [-1.245, 4.858, -8.111], [-1.254, 1.288, -8.098], [-2.524, 3.168, -8.09], [-2.513, 6.196, -6.874], [1.261, 1.823, -6.872], [-1.252, 5.373, -6.856], [-0.002, 2.647, -6.856], [-2.51, 2.645, -6.843], [-1.255, 1.807, -6.847], [-3.774, 4.432, -5.676], [0.0, 0.016, -5.677], [0.003, 3.574, -5.651], [-1.254, 4.439, -5.656], [1.262, 4.439, -5.654], [-2.512, 3.578, -5.658], [1.259, 1.783, -4.407], [-2.515, 6.232, -4.409], [0.004, 2.669, -4.394], [-1.259, 5.345, -4.401], [-1.254, 1.782, -4.394], [-2.516, 2.67, -4.402], [-2.518, 3.561, -3.147], [-1.259, 4.451, -3.147], [-2.518, 7.121, -3.147], [-3.777, 4.451, -3.147], [0.0, 3.561, -3.147], [-1.259, 0.89, -3.147], [-1.259, 5.341, -1.888], [-2.518, 2.67, -1.888], [-3.777, 5.341, -1.888], [-2.518, 6.231, -1.888], [-1.259, 1.78, -1.888], [0.0, 2.67, -1.888], [-2.518, 3.561, -0.629], [-1.259, 4.451, -0.629], [-2.518, 7.121, -0.629], [-3.777, 4.451, -0.629], [0.0, 3.561, -0.629], [1.259, 4.451, -0.629], [-1.259, 5.341, 0.629], [-2.518, 2.67, 0.629], [-3.777, 5.341, 0.629], [-2.518, 6.231, 0.629], [-1.259, 1.78, 0.629], [0.0, 2.67, 0.629], [-2.518, 3.561, 1.888], [-1.259, 4.451, 1.888], [-2.518, 7.121, 1.888], [-3.777, 4.451, 1.888], [0.0, 3.561, 1.888], [1.259, 4.451, 1.888], [-1.259, 5.341, 3.147], [-2.518, 2.67, 3.147], [-3.777, 5.341, 3.147], [-2.518, 6.231, 3.147], [-1.259, 1.78, 3.147], [0.0, 2.67, 3.147], [-3.774, 4.45, 4.403], [-1.249, 4.453, 4.4], [0.004, 0.0, 4.402], [-1.249, 0.895, 4.405], [-2.509, 3.566, 4.403], [0.012, 3.566, 4.406], [-3.766, 5.339, 5.663], [-1.246, 5.345, 5.658], [-2.51, 6.229, 5.663], [-2.503, 2.67, 5.661], [-1.247, 1.778, 5.671], [0.012, 2.666, 5.665], [-1.247, 4.456, 6.917], [0.014, 0.004, 6.919], [-3.765, 4.451, 6.916], [-2.504, 3.565, 6.919], [-1.249, 0.887, 6.934], [0.009, 3.563, 6.932], [-1.249, 5.352, 8.179], [-2.511, 6.22, 8.176], [-2.51, 2.655, 8.176], [1.268, 1.795, 8.17], [-1.251, 1.795, 8.201], [0.009, 2.651, 8.198], [-2.514, 3.584, 9.365], [-1.258, 4.417, 9.375], [0.011, 0.027, 9.377], [-3.767, 4.422, 9.358], [1.267, 4.413, 9.393], [0.007, 3.598, 9.392], [-3.774, 4.953, 10.606], [-2.514, 3.074, 10.611], [-1.281, 4.947, 10.621], [-2.498, 6.648, 10.635], [-1.245, 1.369, 10.691], [-0.012, 3.098, 10.702], [1.333, 2.189, 12.73], [-1.266, 4.017, 12.737], [-2.462, 2.281, 12.745], [0.094, 0.492, 12.741], [0.664, 4.004, 12.805], [0.694, 1.357, 14.288], [-1.846, 3.146, 14.298], [-3.766, 3.078, 14.265], [-2.42, 4.979, 14.283], [-1.248, 1.289, 14.396], [0.091, 3.193, 14.411], [0.652, 4.053, 16.046], [-1.866, 5.84, 15.965], [1.25, 2.224, 16.044], [-1.265, 4.012, 16.031], [-2.459, 2.314, 16.033], [0.056, 0.548, 16.042], [-1.942, 3.223, 17.662], [0.594, 1.43, 17.693], [-1.336, 1.384, 17.716], [-3.864, 3.147, 17.658], [-2.512, 5.061, 17.658], [-0.009, 3.264, 17.717], [-2.019, 5.948, 19.348], [0.518, 4.154, 19.388], [-1.412, 4.11, 19.335], [1.092, 2.313, 19.388], [-0.075, 0.666, 19.387], [-2.603, 2.428, 19.335], [0.419, 1.55, 21.075], [-2.096, 3.331, 21.0], [-4.02, 3.274, 21.008], [-1.497, 1.509, 21.017], [-0.18, 3.373, 21.018], [-2.686, 5.161, 21.006]]}, "structure_relaxed_in_r2scan": {"lattice_angstrom": [[2.518, 3.561, 0.0], [-5.035, 3.561, 0.0], [1.167, -2.604, 35.44]], "species": ["H", "H", "H", "H", "Nb", "Nb", "Nb", "H", "H", "H", "H", "F", "F", "F", "F", "F", "F", "C", "C", "C", "C", "C", "C", "C", "C", "C", "C", "C", "C", "C", "C", "C", "C", "C", "C", "C", "C", "C", "C", "C", "C", "C", "C", "C", "C", "C", "C", "C", "C", "C", "C", "C", "C", "C", "C", "C", "C", "C", "C", "C", "C", "C", "C", "C", "C", "C", "C", "C", "C", "C", "C", "C", "C", "C", "C", "C", "C", "C", "C", "C", "C", "C", "C", "C", "C", "C", "C", "C", "C", "C", "C", "C", "C", "C", "C", "C", "C", "C", "C", "C", "C", "F", "F", "F", "F", "F", "F", "H", "H", "H", "H", "Nb", "Nb", "Nb", "H", "H", "H", "H", "Nb", "Nb", "H", "H", "H", "H", "Nb", "Nb", "H", "H", "H", "H", "Nb", "Nb", "H", "H", "H", "H", "Nb", "Nb", "H", "H", "H", "H"], "cartesian_positions_angstrom": [[-3.69, 4.914, -12.431], [-2.466, 6.644, -12.414], [-1.137, 3.183, -12.262], [0.024, 4.826, -12.252], [-3.06, 3.104, -12.235], [-0.572, 1.342, -12.257], [-3.077, 5.757, -10.914], [-1.175, 5.777, -10.677], [0.057, 2.199, -10.677], [1.332, 3.995, -10.695], [-2.442, 3.969, -10.653], [-2.511, 6.708, -8.124], [-3.775, 4.857, -8.12], [-0.007, 3.144, -8.107], [-1.266, 4.844, -8.099], [-1.272, 1.307, -8.098], [-2.513, 3.158, -8.096], [-2.52, 6.203, -6.866], [1.255, 1.809, -6.867], [-1.263, 5.364, -6.863], [-0.006, 2.643, -6.864], [-2.524, 2.644, -6.859], [-1.266, 1.808, -6.856], [-3.778, 4.44, -5.667], [-0.003, 0.014, -5.667], [-0.004, 3.573, -5.665], [-1.263, 4.436, -5.665], [1.254, 4.438, -5.661], [-2.521, 3.571, -5.661], [1.254, 1.782, -4.406], [-2.518, 6.229, -4.407], [-0.005, 2.673, -4.406], [-1.259, 5.337, -4.406], [-1.26, 1.78, -4.404], [-2.52, 2.669, -4.403], [-2.518, 3.561, -3.147], [-1.259, 4.451, -3.147], [-2.518, 7.121, -3.147], [-3.777, 4.451, -3.147], [0.0, 3.561, -3.147], [-1.259, 0.89, -3.147], [-1.259, 5.341, -1.888], [-2.518, 2.67, -1.888], [-3.777, 5.341, -1.888], [-2.518, 6.231, -1.888], [-1.259, 1.78, -1.888], [0.0, 2.67, -1.888], [-2.518, 3.561, -0.629], [-1.259, 4.451, -0.629], [-2.518, 7.121, -0.629], [-3.777, 4.451, -0.629], [0.0, 3.561, -0.629], [1.259, 4.451, -0.629], [-1.259, 5.341, 0.629], [-2.518, 2.67, 0.629], [-3.777, 5.341, 0.629], [-2.518, 6.231, 0.629], [-1.259, 1.78, 0.629], [0.0, 2.67, 0.629], [-2.518, 3.561, 1.888], [-1.259, 4.451, 1.888], [-2.518, 7.121, 1.888], [-3.777, 4.451, 1.888], [0.0, 3.561, 1.888], [1.259, 4.451, 1.888], [-1.259, 5.341, 3.147], [-2.518, 2.67, 3.147], [-3.777, 5.341, 3.147], [-2.518, 6.231, 3.147], [-1.259, 1.78, 3.147], [0.0, 2.67, 3.147], [-3.778, 4.452, 4.405], [-1.257, 4.45, 4.404], [0.004, -0.004, 4.406], [-1.253, 0.888, 4.404], [-2.518, 3.562, 4.404], [0.003, 3.561, 4.406], [-3.771, 5.338, 5.664], [-1.258, 5.34, 5.663], [-2.516, 6.233, 5.667], [-2.517, 2.671, 5.662], [-1.257, 1.78, 5.662], [0.005, 2.669, 5.663], [-1.26, 4.448, 6.919], [0.005, 0.004, 6.922], [-3.774, 4.454, 6.924], [-2.518, 3.559, 6.921], [-1.256, 0.891, 6.922], [0.001, 3.56, 6.923], [-1.256, 5.352, 8.176], [-2.51, 6.221, 8.178], [-2.516, 2.658, 8.179], [1.267, 1.798, 8.177], [-1.256, 1.794, 8.184], [0.005, 2.659, 8.187], [-2.522, 3.591, 9.372], [-1.262, 4.426, 9.375], [0.001, 0.025, 9.382], [-3.78, 4.428, 9.37], [1.26, 4.423, 9.382], [-0.001, 3.592, 9.384], [-3.766, 4.945, 10.605], [-2.521, 3.086, 10.613], [-1.272, 4.943, 10.611], [-2.522, 6.641, 10.624], [-1.256, 1.369, 10.642], [-0.001, 3.082, 10.642], [1.24, 2.263, 13.09], [-1.301, 4.06, 13.093], [-2.559, 2.286, 13.112], [-0.011, 0.514, 13.111], [0.603, 4.052, 13.318], [0.599, 1.412, 14.669], [-1.949, 3.208, 14.659], [-3.866, 3.128, 14.673], [-2.505, 5.046, 14.679], [-1.323, 1.388, 14.822], [-0.03, 3.223, 14.836], [0.57, 4.104, 16.469], [-1.939, 5.881, 16.424], [1.164, 2.267, 16.416], [-1.348, 4.045, 16.398], [-2.532, 2.368, 16.399], [-0.019, 0.599, 16.416], [-1.95, 3.213, 18.086], [0.577, 1.428, 18.101], [-1.341, 1.397, 18.103], [-3.871, 3.158, 18.082], [-2.536, 5.044, 18.081], [-0.034, 3.247, 18.102], [-1.94, 5.877, 19.753], [0.586, 4.091, 19.756], [-1.332, 4.06, 19.739], [1.174, 2.26, 19.771], [-0.009, 0.588, 19.772], [-2.542, 2.349, 19.74], [0.6, 1.416, 21.43], [-1.919, 3.191, 21.375], [-3.844, 3.137, 21.439], [-1.33, 1.358, 21.448], [0.004, 3.252, 21.448], [-2.506, 5.022, 21.437]]}}], "notes_on_the_results": {"notes": ["the relaxation of cell 2 stopped before it had settled, so those values aren't a fully relaxed interface's", "at electron barriers under 0.36 eV the Fermi level is inside r²SCAN's own conduction band, whose electrons may hold the barrier up", "the search could add or remove atoms at the chemical potentials given, as if from a reservoir, and the interface energy includes what that gained; had the two crystals been their only source, with pure elements left over, the same cells would give −2.74 J/m², or less if those elements reacted in turn"]}, "run_times": ["structure search with the learned potential PET-MAD, 2 runs (142 to 316 atoms): 794 to 1,875 s each on 16 vCPUs (AMD EPYC, Intel Xeon).", "r²SCAN relaxation in our DFT code, 2 runs (142 to 316 atoms): 758 to 1,578 s each on 16 vCPUs (Intel Xeon).", "r²SCAN single point in our DFT code, 2 runs (142 to 316 atoms): 274 to 1,452 s each on 16 vCPUs (Intel Xeon)."]}